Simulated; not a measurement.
{"formula": "Sr2Pt4Si3Sb", "space_group": "P-4m2", "property": "relaxed structure and formation energy", "method": {"name": "r²SCAN", "program": "our DFT code", "known_error": "On alloys and other crystals with few anions or none in our tests, it missed measured formation enthalpies by 0.05 eV per atom and volumes by 1.5% on average. Its competing phases and elements may have used any of our builds. Put on one zero, their energies agreed within 0.13 meV per atom in nine of ten, but about one magnetic run in fifty ended in another state."}, "notes": ["A learned potential took the relaxation's first steps, and DFT finished it. No distortion of lower symmetry was looked for, except any that an order of spins or orbitals brings, so the crystal may be unstable against one.", "The values with spin–orbit coupling rest on a further run, with no atom moved. All the others leave it out. In our tests on six compounds, our DFT code and VASP differed by 0.01 eV per atom on average in the coupling's effect on the formation energy.", "The hull is built from a list of measured and predicted phases of these elements, in the same method. Most of those were relaxed by a learned potential and then loosely by DFT, which in a few left the potential's cell as it was.", "In our tests the cohesive energies of 22 transition metals missed by 0.4 eV per atom on average, and a compound carries its elements' errors in proportion.", "The states at the Fermi level are averaged over about 0.1 eV.", "A label such as Pt1 counts that element's sites, in the structure's order.", "The formation energy is relative to fcc Sr (ferromagnetic in r²SCAN, unlike the real metal; the moments lower that metal by about 8 meV per Sr atom), fcc Pt, diamond Si and rhombohedral Sb.", "Our list of phases has no other structure of this formula, so none was compared."], "structure": {"cell": {"a": 4.418, "c": 10.017}, "sites": [["Sr", "2g", 0, 0.5, 0.2456], ["Pt", "1a", 0, 0, 0], ["Pt", "1b", 0.5, 0.5, 0], ["Pt", "2g", 0, 0.5, 0.6406], ["Si", "1c", 0.5, 0.5, 0.5], ["Si", "2g", 0, 0.5, 0.8836], ["Sb", "1d", 0, 0, 0.5]], "relaxed_in": "r²SCAN", "before_relaxation": {"source": "a calculated one from the Alexandria database", "space_group": "P-4m2", "cell": {"a": 4.42, "c": 10.173}, "sites": [["Sr", "2g", 0, 0.5, 0.2446], ["Pt", "1a", 0, 0, 0], ["Pt", "1b", 0.5, 0.5, 0], ["Pt", "2g", 0, 0.5, 0.6427], ["Si", "1c", 0.5, 0.5, 0.5], ["Si", "2g", 0, 0.5, 0.8823], ["Sb", "1d", 0, 0, 0.5]]}}, "values": {"formation_energy_eV_per_atom": -0.897, "energy_above_hull_meV_per_atom": 79, "cohesive_energy_eV_per_atom": 5.18, "band_gap_eV": 0.0, "states_at_fermi_level_per_eV_per_atom": 0.4, "unenhanced_sommerfeld_coefficient_mJ_per_K2_per_mol_of_atoms": 0.95, "density_g_per_cm3": 9.87, "volume_Å3_per_atom": 19.55, "magnetic_order": "none", "formation_energy_with_spin_orbit_eV_per_atom": -0.879, "band_gap_with_spin_orbit_eV": 0.0, "states_at_fermi_level_with_spin_orbit_per_eV_per_atom": 0.41, "dimensions_of_bonding": 3, "is_polar": false, "nearest_neighbours_Å": {"Pt–Si": 2.43, "Pt–Sb": 2.62, "Sr–Pt": 3.31}, "neighbours": {"Sr": "8 Pt (4 at 3.31 and 4 at 3.33 Å), 6 Si (2 at 3.37 and 4 at 3.38 Å) and 2 Sb at 3.37 Å [1 more Si at 3.63 Å]", "Pt1 and Pt2": "4 Si at 2.50 Å, 4 Pt at 3.12 Å and 4 Sr at 3.31 Å", "Pt3": "3 Si (1 at 2.43 and 2 at 2.62 Å), 2 Sb at 2.62 Å and 4 Sr at 3.33 Å", "Si1": "4 Pt at 2.62 Å, 4 Sb at 3.12 Å and 4 Sr at 3.37 Å [distorted cuboctahedron]", "Si2": "5 Pt (1 at 2.43 and 4 at 2.50 Å) and 4 Sr at 3.38 Å [1 more Sr at 3.63 Å]", "Sb": "4 Pt at 2.62 Å, 4 Si at 3.12 Å and 4 Sr at 3.37 Å [distorted cuboctahedron]"}, "shortest_distances_of_other_pairs_Å": {"Si–Si": 3.9}, "lowest_mixture_of_other_formulas": [{"formula": "SrPt2Si2", "space_group": "C2/c", "share_of_atoms": 0.7, "formation_energy_eV_per_atom": -1.004, "structure_is_from": "our own calculations"}, {"formula": "SrPtSb", "space_group": "I4_1md", "share_of_atoms": 0.18, "formation_energy_eV_per_atom": -1.09, "structure_is_from": "Alexandria"}, {"formula": "PtSb2", "space_group": "Pa-3", "share_of_atoms": 0.06, "formation_energy_eV_per_atom": -0.53, "structure_is_from": "the Materials Project"}, {"formula": "Pt2Si", "space_group": "I4/mmm", "share_of_atoms": 0.06, "formation_energy_eV_per_atom": -0.769, "structure_is_from": "the Materials Project"}], "energy_above_that_mixture_meV_per_atom": 79}, "notes_on_the_results": {"notes": ["No lower state came from starting with parallel spins."]}, "run_times": {"relaxation_and_ground_state": ["The learned potential PET-MAD, first guess at the structure, which DFT may not use (10 atoms): 13 s on 4 vCPUs (Intel Xeon).", "Our DFT code, r²SCAN single point, 5 runs (10 atoms): from 11 s (192 k-points, light settings) to 28 s (432 k-points) on 4 vCPUs (AMD EPYC), summing to 1.7 min.", "Our DFT code, r²SCAN relaxation (10 atoms, 196 k-points, 6 steps): 32 s on 4 vCPUs (AMD EPYC).", "Our DFT code, r²SCAN relaxation (10 atoms, 432 k-points, 5 steps): 15 s on 16 vCPUs (AMD EPYC).", "Our DFT code, r²SCAN single point with band energies (10 atoms, 256 k-points, bands at 115 k-points): 13 s on 16 vCPUs (AMD EPYC).", "Our DFT code, r²SCAN single point with density of states (10 atoms, 147 k-points, 1,176-point k-mesh for the density of states): 11 s on 16 vCPUs (AMD EPYC).", "Our DFT code, r²SCAN+SOC single point with density of states (10 atoms, 147 k-points, 1,176-point k-mesh for the density of states): 43 s on 16 vCPUs (AMD EPYC).", "Together these used 32 vCPU-minutes."]}}